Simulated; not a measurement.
{"series": "added HX (0.7 per nm², or 1/3 for each (1×1) cell of the unreconstructed face), on a rearranged form of bare β-Si₃N₄(0001)", "what_changes": "the halogen X", "about": "These values are gathered from the members' own records, and the series may have further members that aren't given here. A pair of members is compared in the methods that have both. The methods disagree on it if two put it in opposite orders, each by more than any stated margin, and it's otherwise too close to tell if one is within that margin. Signs are counted likewise. A percentage is null where the mean size is within the margin. Agreement between methods doesn't show that they're right.", "quantities": [{"quantity": "the mean energy of HX(g) → HX(surface, split or whole), in eV", "methods_and_checks": ["r²SCAN+rVV10, on the lowest structures that a search on learned potentials and DFT's relaxations found. A mean or a change counts from the starting surface. RPBE, rev-vdW-DF2 and HSE06 are single points on the r²SCAN+rVV10 structures and lattice, and of those only rev-vdW-DF2 has dispersion. The cell keeps the untreated lattice, so a modified layer can be strained. Energies have no zero-point, thermal or spin–orbit terms, and none is a barrier. These values haven't been checked against measurements. The starting surface is a rearranged form, which a search with nothing added found below the surface as it was first made."], "members": [{"member": "F", "note": "The added atoms lie on the surface, and break none of its back bonds. Still whole: 0 of the 1 HF.", "r²SCAN+rVV10": -4.32, "RPBE": -3.62, "rev-vdW-DF2": -3.98, "HSE06": -4.13}, {"member": "Cl", "note": "The added atoms lie on the surface, and break none of its back bonds. Still whole: 0 of the 1 HCl.", "r²SCAN+rVV10": -3.75, "RPBE": -3.03, "rev-vdW-DF2": -3.48, "HSE06": -3.55}, {"member": "Br", "note": "The added atoms lie on the surface, and break none of its back bonds. Still whole: 0 of the 1 HBr.", "r²SCAN+rVV10": -3.68, "RPBE": -2.94, "rev-vdW-DF2": -3.41, "HSE06": -3.47}], "agreement": {"margin": 0.03, "all methods": {"on_each_member's_sign": {"agree": 3, "disagree": 0}, "on_each_pair's_order": {"agree": 3, "disagree": 0}}, "RPBE against r²SCAN+rVV10": {"on_each_member's_sign": {"agree": 3, "disagree": 0}, "on_each_pair's_order": {"agree": 3, "disagree": 0}, "mean_difference": 0.72, "mean_absolute_difference_as_percent_of_the_mean_size": 18.4, "mean_absolute_difference_in_changes_between_members_as_percent_of_their_mean_size": 6.3}, "rev-vdW-DF2 against r²SCAN+rVV10": {"on_each_member's_sign": {"agree": 3, "disagree": 0}, "on_each_pair's_order": {"agree": 3, "disagree": 0}, "mean_difference": 0.293, "mean_absolute_difference_as_percent_of_the_mean_size": 7.5, "mean_absolute_difference_in_changes_between_members_as_percent_of_their_mean_size": 10.9}, "HSE06 against r²SCAN+rVV10": {"on_each_member's_sign": {"agree": 3, "disagree": 0}, "on_each_pair's_order": {"agree": 3, "disagree": 0}, "mean_difference": 0.2, "mean_absolute_difference_as_percent_of_the_mean_size": 5.1, "mean_absolute_difference_in_changes_between_members_as_percent_of_their_mean_size": 3.1}}}, {"quantity": "the rise of the vacuum level over the slab's inside, in eV", "methods_and_checks": ["r²SCAN+rVV10, on the lowest structures that a search on learned potentials and DFT's relaxations found. A mean or a change counts from the starting surface. RPBE, rev-vdW-DF2 and HSE06 are single points on the r²SCAN+rVV10 structures and lattice, and of those only rev-vdW-DF2 has dispersion. The cell keeps the untreated lattice, so a modified layer can be strained. Energies have no zero-point, thermal or spin–orbit terms, and none is a barrier. These values haven't been checked against measurements. The starting surface is a rearranged form, which a search with nothing added found below the surface as it was first made."], "members": [{"member": "F", "r²SCAN+rVV10": -0.2, "RPBE": -0.19, "rev-vdW-DF2": -0.19, "HSE06": -0.19}, {"member": "Cl", "r²SCAN+rVV10": -0.21, "RPBE": -0.2, "rev-vdW-DF2": -0.21, "HSE06": -0.21}, {"member": "Br", "r²SCAN+rVV10": -0.2, "RPBE": -0.2, "rev-vdW-DF2": -0.21, "HSE06": -0.2}], "agreement": {"margin": 0.03, "all methods": {"on_each_member's_sign": {"agree": 3, "disagree": 0}, "on_each_pair's_order": {"agree": 0, "disagree": 0, "too_close_to_tell": 3}}, "RPBE against r²SCAN+rVV10": {"on_each_member's_sign": {"agree": 3, "disagree": 0}, "on_each_pair's_order": {"agree": 0, "disagree": 0, "too_close_to_tell": 3}, "mean_difference": 0.00667, "mean_absolute_difference_as_percent_of_the_mean_size": 3.3, "mean_absolute_difference_in_changes_between_members_as_percent_of_their_mean_size": null}, "rev-vdW-DF2 against r²SCAN+rVV10": {"on_each_member's_sign": {"agree": 3, "disagree": 0}, "on_each_pair's_order": {"agree": 0, "disagree": 0, "too_close_to_tell": 3}, "mean_difference": 0.0, "mean_absolute_difference_as_percent_of_the_mean_size": 3.3, "mean_absolute_difference_in_changes_between_members_as_percent_of_their_mean_size": null}, "HSE06 against r²SCAN+rVV10": {"on_each_member's_sign": {"agree": 3, "disagree": 0}, "on_each_pair's_order": {"agree": 0, "disagree": 0, "too_close_to_tell": 3}, "mean_difference": 0.00333, "mean_absolute_difference_as_percent_of_the_mean_size": 1.6, "mean_absolute_difference_in_changes_between_members_as_percent_of_their_mean_size": null}}}]}